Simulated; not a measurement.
{"formula": "C14H15BrO3", "space_group": "P2_1", "property": "relaxed structure and formation energy", "method": {"name": "r²SCAN+rVV10", "program": "dft", "known_error": "On molecular and organic crystals with hydrogen in our tests, none with a Hubbard U, it put 14 formation energies 0.1 eV per atom below their measured enthalpies, and made volumes 5% too small, on average. Its competing phases and elements may have used any of our builds. Put on one zero, their energies agreed within 0.13 meV per atom in nine of ten, but about one magnetic run in fifty ended in another state."}, "notes": ["The hull is built from a list of measured and predicted phases of these elements, in the same method. Most of those were relaxed by a learned potential and then loosely by DFT, which in a few left the potential's cell as it was.", "The formation energy leaves out zero-point energy, which matters with so much hydrogen.", "The cohesive energy is relative to free atoms, and not to free molecules.", "An organic compound can lie far above the hull and still keep, since its bonds change only over high barriers.", "The groups are judged by their atoms' distances, and leave out bonds to metals.", "A label such as C1 counts that element's sites, in the structure's order.", "The formation energy is relative to graphite, H₂ molecules, O₂ molecules and solid Br₂.", "Our list of phases has no other structure of this formula, so none was compared.", "In a crystal of molecules, the gap in r²SCAN+rVV10 was typically 35 to 45% narrower than by G₀W₀ in our tests."], "structure": {"cell": {"a": 7.708, "b": 10.75, "c": 8.448, "beta": 116.17}, "sites": [["C", "2a", 0.0256, 0, 0.3384], ["C", "2a", 0.0509, 0.7408, 0.3542], ["C", "2a", 0.0944, 0.3008, 0.621], ["C", "2a", 0.1079, 0.4302, 0.6291], ["C", "2a", 0.1708, 0.9405, 0.3128], ["C", "2a", 0.1845, 0.8107, 0.3204], ["C", "2a", 0.2163, 0.3483, 0.101], ["C", "2a", 0.2432, 0.209, 0.1235], ["C", "2a", 0.3371, 0.7518, 0.2861], ["C", "2a", 0.3755, 0.6132, 0.3284], ["C", "2a", 0.4016, 0.4142, 0.2184], ["C", "2a", 0.4032, 0.1661, 0.0754], ["C", "2a", 0.4089, 0.7361, 0.8184], ["C", "2a", 0.4398, 0.8769, 0.833], ["H", "2a", 0.014, 0.1007, 0.3304], ["H", "2a", 0.0599, 0.6401, 0.3592], ["H", "2a", 0.1073, 0.1613, 0.0431], ["H", "2a", 0.2002, 0.2475, 0.5978], ["H", "2a", 0.1666, 0.3775, 0.9644], ["H", "2a", 0.2234, 0.4757, 0.6108], ["H", "2a", 0.2761, 0.9917, 0.2867], ["H", "2a", 0.2836, 0.1866, 0.2619], ["H", "2a", 0.3017, 0.7117, 0.8649], ["H", "2a", 0.3073, 0.9262, 0.7467], ["H", "2a", 0.3512, 0.7083, 0.6801], ["H", "2a", 0.3577, 0.1804, 0.9343], ["H", "2a", 0.4251, 0.0662, 0.1004], ["H", "2a", 0.4426, 0.3933, 0.3569], ["H", "2a", 0.4806, 0.9069, 0.9686], ["O", "2a", 0.371, 0.548, 0.1931], ["O", "2a", 0.417, 0.5745, 0.4753], ["O", "2a", 0.4432, 0.8077, 0.2384], ["Br", "2a", 0.0043, 0.4004, 0.1586]], "relaxed_in": "r²SCAN+rVV10", "before_relaxation": {"source": "a measured one from the Crystallography Open Database", "space_group": "P2_1", "cell": {"a": 7.794, "b": 10.842, "c": 8.651, "beta": 115.45}, "sites": [["C", "2a", 0.0247, 0, 0.3381], ["C", "2a", 0.0506, 0.7416, 0.3502], ["C", "2a", 0.0937, 0.3011, 0.6256], ["C", "2a", 0.1073, 0.4281, 0.6309], ["C", "2a", 0.1694, 0.9406, 0.3134], ["C", "2a", 0.1827, 0.813, 0.3184], ["C", "2a", 0.2171, 0.3543, 0.1025], ["C", "2a", 0.2451, 0.2148, 0.1207], ["C", "2a", 0.3375, 0.7549, 0.2862], ["C", "2a", 0.377, 0.6171, 0.3294], ["C", "2a", 0.3989, 0.4194, 0.2196], ["C", "2a", 0.4086, 0.1756, 0.0782], ["C", "2a", 0.4095, 0.7446, 0.8148], ["C", "2a", 0.4398, 0.8843, 0.8272], ["H", "2a", 0.0154, 0.0874, 0.3341], ["H", "2a", 0.0599, 0.6542, 0.3549], ["H", "2a", 0.1267, 0.1728, 0.0425], ["H", "2a", 0.1843, 0.2538, 0.605], ["H", "2a", 0.1839, 0.3782, 0.9814], ["H", "2a", 0.2066, 0.4672, 0.6135], ["H", "2a", 0.2601, 0.988, 0.293], ["H", "2a", 0.2735, 0.1899, 0.2394], ["H", "2a", 0.3115, 0.7228, 0.8543], ["H", "2a", 0.3214, 0.9261, 0.7487], ["H", "2a", 0.3625, 0.7187, 0.6937], ["H", "2a", 0.3727, 0.1912, 0.9554], ["H", "2a", 0.4308, 0.0859, 0.0987], ["H", "2a", 0.4332, 0.3973, 0.3415], ["H", "2a", 0.4707, 0.912, 0.9453], ["O", "2a", 0.3661, 0.5522, 0.1946], ["O", "2a", 0.4191, 0.5788, 0.4713], ["O", "2a", 0.4386, 0.8106, 0.2369], ["Br", "2a", 0.0079, 0.4015, 0.1591]]}}, "values": {"formation_energy_eV_per_atom": -0.22, "energy_above_hull_meV_per_atom": 184, "cohesive_energy_eV_per_atom": 4.86, "band_gap_eV": 3.06, "gap_is_direct": false, "least_direct_gap_eV": 3.08, "density_g_per_cm3": 1.64, "volume_Å3_per_atom": 9.52, "magnetic_order": "none", "covalent_groups_of_non_metals_per_formula_unit": {"C14H15BrO3": 1}, "dimensions_of_bonding": 0, "is_polar": true, "nearest_neighbours_Å": {"C–H": 1.08, "C–O": 1.21, "C–C": 1.39, "C–Br": 1.98}, "neighbours": {"C1, C2, C3, C4 and C5": "1 H at 1.08 to 1.09 Å and 2 C at 1.39 to 1.40 Å (C–C–C 120°)", "C6": "3 C (2 at 1.40 and 1 at 1.47 Å)", "C7": "1 H at 1.09 Å, 2 C at 1.51 Å (C–C–C 110°) and 1 Br at 1.98 Å", "C8, C12, C13 and C14": "2 H at 1.09 to 1.10 Å (107 to 108° apart) and 2 C at 1.51 to 1.53 Å (C–C–C 110 to 112°)", "C9": "1 O at 1.22 Å and 2 C at 1.47 and 1.53 Å", "C10": "2 O at 1.21 and 1.33 Å (127° apart) and 1 C at 1.53 Å", "C11": "1 H at 1.09 Å, 1 O at 1.46 Å and 2 C at 1.51 and 1.52 Å", "H1, H2, H3, H4, H5, H6, H7, H8, H9, H10, H11, H12, H13, H14 and H15": "1 C at 1.08 to 1.10 Å", "O1": "2 C at 1.33 and 1.46 Å (117° apart)", "O2 and O3": "1 C at 1.21 to 1.22 Å", "Br": "1 C at 1.98 Å"}, "lowest_mixture_of_other_formulas": [{"formula": "C", "share_of_atoms": 0.364}, {"formula": "(H3O)Br·2H2O", "space_group": "Cc", "share_of_atoms": 0.333, "formation_energy_eV_per_atom": -0.978, "structure_is_from": "the Materials Project"}, {"formula": "CH4", "space_group": "I-43m", "share_of_atoms": 0.303, "formation_energy_eV_per_atom": -0.258, "structure_is_from": "the Materials Project"}], "energy_above_that_mixture_meV_per_atom": 184}, "measured": ["Measured at 120 K: a = 7.794 Å, b = 10.842 Å, c = 8.651 Å and β = 115.45° (Journal of Organic Chemistry, 2007; COD 4022614). The relaxed volume is 4.8% smaller. In the measured cell, the relaxed fractional coordinates put every atom but H within 0.08 Å of its measured place, and every H within 0.20 Å. A measured place of H is often rough, above all where it was found with X-rays, which hardly see H and put it too near the atom that it is bonded to."], "notes_on_the_results": {"notes": ["DFT reaches this structure both by itself and after a learned potential has taken the relaxation's first steps. No distortion of lower symmetry was looked for, except any that an order of spins or orbitals brings, so the crystal may be unstable against one.", "The strongest bonds, judged by their lengths, form separate C₁₄H₁₅O₃Br groups, and the shortest contact between those is H–H at 2.11 Å. Between atoms other than H it is C–O at 3.22 Å.", "No moments survive from a start with parallel spins.", "The band gap is indirect, from the zone-boundary point k = (0, 0, 0.5) to the zone-boundary point k = (0, 0.5, 0). The least direct gap lies at the zone-boundary point k = (0, 0, 0.5). Here k is in the reciprocal axes of the conventional cell."]}, "run_times": {"relaxation_and_ground_state": ["The learned potential PET-MAD, first guess at the structure, which DFT may not use (66 atoms): 47 s on 4 vCPUs (Intel Xeon).", "r²SCAN+rVV10 single point, 2 runs (66 atoms, 20 k-points, spin-polarised): 13 to 19 s each on 16 vCPUs.", "r²SCAN+rVV10 relaxation, 5 runs (66 atoms): from 15 s (12 k-points, 10 steps) to 41 s (72 k-points, 2 steps) on 16 vCPUs, summing to 2.3 min.", "r²SCAN+rVV10 single point with band energies, 2 runs (66 atoms, 20 k-points): 56 s (bands at 36 k-points) and 66 s (bands at 70 k-points) on 16 vCPUs (Intel Xeon).", "Together these used 81 vCPU-minutes."]}}